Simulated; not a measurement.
{"formula": "Ba2FeCmO6", "space_group": "Fm-3m", "property": "relaxed structure and formation energy", "method": {"name": "r²SCAN+U (U = 2.5 eV on Fe)", "program": "dft", "known_error": "On oxides and halides with a U in our tests, it missed measured formation enthalpies by 0.03 eV per atom and volumes by 1% on average."}, "notes": ["DFT took every step of the relaxation. No distortion of lower symmetry was looked for, except any that an order of spins or orbitals brings, so the crystal may be unstable against one.", "The values with spin–orbit coupling rest on a further run, with no atom moved and the spins started along c. All the others leave it out. With Pa to Cm we haven't tested the coupling's effect on the formation energy against measurement, and it can differ much between functionals and between programs.", "The hull is built from a list of measured and predicted phases of these elements, in the same method. Most of those were relaxed by a learned potential and then loosely by DFT, which in a few left the potential's cell as it was.", "The energies of the metals with a U, and of O₂, F₂ and Cl₂, each have a shift that is fitted to measured formation enthalpies.", "The density takes Cm's mass number as 247.", "The states at the Fermi level are averaged over about 0.1 eV.", "Our list of phases has no other structure of this formula, so none was compared.", "Nearly all the compounds of Cm from which the hull is built are copies of like elements' compounds, so a missing competing phase is likelier than usual.", "Curium has no stable isotope, so this crystal is radioactive.", "r²SCAN+U can choose the wrong magnetic order, or give one to a crystal that really has none."], "caution": "Some of these results are doubtful; see the notes after them.", "structure": {"cell": {"a": 8.319}, "sites": [["Ba", "8c", 0.25, 0.25, 0.25], ["Fe", "4a", 0, 0, 0], ["Cm", "4b", 0.5, 0.5, 0.5], ["O", "24e", 0.2375, 0, 0]], "relaxed_in": "r²SCAN+U (U = 2.5 eV on Fe)", "before_relaxation": {"source": "a guess, made by putting other elements into another crystal's structure, with its cell estimated from like compounds, by learned potentials and a fit to DFT's volumes", "space_group": "Fm-3m", "cell": {"a": 8.168}, "sites": [["Ba", "8c", 0.25, 0.25, 0.25], ["Fe", "4a", 0, 0, 0], ["Cm", "4b", 0.5, 0.5, 0.5], ["O", "24e", 0.2415, 0, 0]]}}, "values": {"formation_energy_eV_per_atom": -2.681, "energy_above_hull_meV_per_atom": 0, "band_gap_eV": 0.0, "states_at_fermi_level_per_eV_per_atom": 0.18, "unenhanced_sommerfeld_coefficient_mJ_per_K2_per_mol_of_atoms": 0.43, "density_g_per_cm3": 7.77, "volume_Å3_per_atom": 14.4, "magnetic_order": "ferromagnetic", "kind_of_order_is_decided_in_this_method": true, "net_moment_μB_per_formula_unit": 10.0, "formation_energy_with_spin_orbit_eV_per_atom": -2.71, "band_gap_with_spin_orbit_eV": 0.0, "states_at_fermi_level_with_spin_orbit_per_eV_per_atom": 0.19, "dimensions_of_bonding": 3, "is_polar": false, "nearest_neighbours_Å": {"Fe–O": 1.98, "Cm–O": 2.18, "Ba–O": 2.94}, "neighbours": {"Ba": "12 O at 2.94 Å [BaO₁₂ cuboctahedron]", "Fe": "6 O at 1.98 Å [FeO₆ octahedron]", "Cm": "6 O at 2.18 Å [CmO₆ octahedron]", "O": "1 Fe at 1.98 Å, 1 Cm at 2.18 Å and 4 Ba at 2.94 Å"}, "shortest_distances_of_other_pairs_Å": {"Ba–Fe": 3.6, "Ba–Cm": 3.6}, "lowest_mixture_of_other_formulas": [{"formula": "BaFeO3", "space_group": "R3m", "share_of_atoms": 0.5, "formation_energy_eV_per_atom": -2.208}, {"formula": "BaCmO3", "space_group": "Pnma", "share_of_atoms": 0.5, "formation_energy_eV_per_atom": -3.146, "structure_is_by_analogy": true}], "energy_above_that_mixture_meV_per_atom": -4}, "notes_on_the_results": {"notes": ["Through its 12 O, Ba shares faces with 6 Ba, 4 Fe and 4 Cm, and corners with 12 Ba. Through its 6 O, Fe shares faces with 8 Ba, and corners with 6 Cm. Through its 6 O, Cm shares faces with 8 Ba, and corners with 6 Fe.", "The formation energy is relative to bcc Ba, Fe's fitted energy, antiferromagnetic distorted double hcp Cm and O₂'s fitted energy.", "The relaxed crystal is itself among the listed phases, one built by analogy with a form of Ba₂FeUO₆.", "Occupations of the d shells' natural orbitals, out of 1 for each spin, with U = 2.5 eV on Fe: Fe, majority 1.00 × 3, 0.91 × 2 and minority 0.30 × 2, 0.12 × 3.", "The electrons with a U may settle in several states, and this is the lowest that a search found in this cell.", "It has no gap, as the valence and conduction bands overlap, by at least 0.47 eV.", "With spin–orbit coupling it has no gap, as the valence and conduction bands, of both spins together, overlap by at least 0.30 eV. Without it there is none, as they overlap by at least 0.47 eV. The two overlaps come from different k-points, so a change in them needn't all be the coupling's.", "The crystal comes out as a metal with its U, which suits insulators: a U favours moments, and an order of charges or orbitals that would open a gap can be missed."]}, "run_times": {"relaxation_and_ground_state": ["r²SCAN+U single point, 12 runs (spin-polarised): from 10 s (10 atoms, 4×4×4 k-mesh, light settings) to 45 s (10 atoms, 9×9×9 k-mesh) on 4 vCPUs (Intel Xeon), summing to 4.4 min.", "r²SCAN+U single point, 3 runs (spin-polarised): from 10 s (20 atoms, 108 k-points, light settings) to 96 s (20 atoms, 432 k-points) on 16 vCPUs (Intel Xeon), summing to 2.6 min.", "r²SCAN+U search for the lowest filling of the orbitals, 2 runs (10 atoms, 16 k-points, spin-polarised, light settings): 6 s to 2.5 min each on 4 vCPUs (Intel Xeon).", "r²SCAN+U relaxation, 2 runs (spin-polarised): 39 s (10 atoms, 7×7×7 k-mesh, 6 steps) and 3.6 min (20 atoms, 150 k-points, 9 steps) on 16 vCPUs (Intel Xeon).", "r²SCAN+U single point with band energies, 2 runs (10 atoms, 864 k-points, spin-polarised): 13 s (bands at 68 k-points) and 36 s (bands at 177 k-points) on 16 vCPUs (Intel Xeon).", "r²SCAN+U single point with band energies, 2 runs (10 atoms, 864 k-points, bands at 15 k-points, spin-polarised): 34 to 46 s each on 4 vCPUs (Intel Xeon).", "r²SCAN+U single point with density of states (10 atoms, 5×5×5 k-mesh, 10×10×10 k-mesh for the density of states, spin-polarised): 15 s on 4 vCPUs (Intel Xeon).", "r²SCAN+U+SOC single point with density of states (10 atoms, 5×5×5 k-mesh, 10×10×10 k-mesh for the density of states): 2.3 min on 16 vCPUs (Intel Xeon).", "r²SCAN+U+SOC single point with band energies (10 atoms, 5×5×5 k-mesh, bands at 12 k-points): 2.7 min on 4 vCPUs (Intel Xeon).", "Together these used 3.4 vCPU-hours."]}}